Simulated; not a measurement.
{"formula": "Sc4Al3Sn", "space_group": "Pmm2", "property": "electric field gradients and quadrupole couplings", "method": {"name": "r²SCAN", "program": "dft", "known_error": "In our tests on 74 crystals, 83 quadrupole couplings of various elements lay typically 10% from the measured ones, and within 25% four times in five, though small ones can be far off."}, "notes": ["The gradients are for atoms at rest. Vzz is the tensor's principal value of largest size. A coupling is the size of eQVzz/h, for the isotope's tabulated quadrupole moment Q (Stone, IAEA, INDC(NDS)-0833, 2021). A site's number counts its element's sites in the structure's order.", "Spin–orbit coupling is left out, which can move the gradients at and beside Sn. In our tests it moved some heavy elements' by next to nothing, and Bi's in Bi₂Se₃ by over half."], "caution": "Some of these results are doubtful; see the notes after them.", "structure": {"cell": {"a": 4.014, "b": 4.152, "c": 10.521}, "sites": [["Sc", "1a", 0, 0, 0], ["Sc", "1b", 0, 0.5, 0.5037], ["Sc", "1c", 0.5, 0, 0.2819], ["Sc", "1d", 0.5, 0.5, 0.7709], ["Al", "1a", 0, 0, 0.7194], ["Al", "1b", 0, 0.5, 0.2279], ["Al", "1c", 0.5, 0, 0.5617], ["Sn", "1d", 0.5, 0.5, 0.0545]], "relaxed_in": "r²SCAN", "starting_structure": "a guess, made by putting other elements into a known structure and scaling its cell"}, "values": {"sites": {"Sc1": {"Vzz_1e21_V_per_m2": -1.1, "asymmetry": 0.04, "isotope": "45Sc", "quadrupole_coupling_size_MHz": 5.83, "highest_NQR_line_MHz": 1.25}, "Sc2": {"Vzz_1e21_V_per_m2": -1.0, "asymmetry": 0.5, "isotope": "45Sc", "quadrupole_coupling_size_MHz": 5.31, "highest_NQR_line_MHz": 1.11}, "Sc3": {"Vzz_1e21_V_per_m2": 0.76, "asymmetry": 0.26, "isotope": "45Sc", "quadrupole_coupling_size_MHz": 4.02, "highest_NQR_line_MHz": 0.856}, "Sc4": {"Vzz_1e21_V_per_m2": -0.27, "asymmetry": 0.36, "isotope": "45Sc", "quadrupole_coupling_size_MHz": 1.44, "highest_NQR_line_MHz": 0.305}, "Al1": {"Vzz_1e21_V_per_m2": 0.37, "asymmetry": 0.18, "Vzz_axis": "along a", "isotope": "27Al", "quadrupole_coupling_size_MHz": 1.31, "highest_NQR_line_MHz": 0.39}, "Al2": {"Vzz_1e21_V_per_m2": 1.15, "asymmetry": 0.68, "Vzz_axis": "along a", "isotope": "27Al", "quadrupole_coupling_size_MHz": 4.08, "highest_NQR_line_MHz": 1.14}, "Al3": {"Vzz_1e21_V_per_m2": 0.57, "asymmetry": 0.17, "Vzz_axis": "along a", "isotope": "27Al", "quadrupole_coupling_size_MHz": 2.04, "highest_NQR_line_MHz": 0.608}, "Sn": {"Vzz_1e21_V_per_m2": -5.79, "asymmetry": 0.44}}}, "ground_state": {"method": "r²SCAN", "program": "dft", "energy_above_hull_meV_per_atom": 125, "magnetic_order": "none"}, "notes_on_the_results": {"notes": ["By Löwdin's projections, Al1's p orbital along the axis of Vzz holds 0.81 electrons, and the two across it 0.96 each on average; Al2's p orbital along the axis of Vzz holds 0.75 electrons, and the two across it 0.93 each on average; Al3's p orbital along the axis of Vzz holds 0.80 electrons, and the two across it 0.95 each on average. These counts move charge from anions to cations, so they compare only between sites with like neighbours, and to about 0.03 electron. In our tests an imbalance of under 0.2 electron followed the gradient poorly.", "At Sc1, Sc2, Sc3, Sc4 and Sn, a coarser mesh of k-points may change the gradient by up to a quarter, or by 0.04 × 10²¹ V/m² where it is small."]}, "run_times": {"this_property": ["r²SCAN single point with electric field gradients, 2 runs (8 atoms): 13 s (1,056 k-points) and 27 s (2,340 k-points) on 16 vCPUs (AMD EPYC).", "r²SCAN single point (8 atoms, 480 k-points): 27 s on 4 vCPUs (AMD EPYC).", "Together these used 12 vCPU-minutes."]}}